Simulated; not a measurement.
{"formula": "BaI2", "space_group": "P-62m", "property": "infrared spectrum", "method": {"name": "r²SCAN+rVV10, from the harmonic vibrations at Γ and the Born charges, with the response to a field in r²SCAN", "program": "dft", "known_error": "In our tests of r²SCAN on 200 measured infrared and Raman lines of 41 crystals, half of the frequencies were within 1.6% and nine in ten within 7%, soft ones worst, but no intensity was compared with a measurement."}, "notes": ["By symmetry, the optical modes are 2A1′ + 2E″, seen in Raman spectra alone; 3A2″, seen in infrared spectra alone; 6E′, seen in both Raman and infrared spectra; and A1″ + 2A2′, seen in neither.", "Only a few kinds of bond are examined in naming a mode's motion, so it may also stretch others.", "The lines are at their harmonic, transverse frequencies. Stability away from Γ wasn't calculated. Intensities are areas, averaged over directions and for a mole of the formula as it's written. A relative one has the largest as 100, and is null where symmetry forbids the line. Brackets give the direction of the field that is absorbed. Only the main shares of the kinetic energy are given.", "The values leave out spin–orbit coupling.", "The remaining notes are on the crystal's structure and ground state.", "The gap of a halide in r²SCAN+rVV10 is typically 25 to 35% too narrow, by our tests.", "With spin–orbit coupling a gap in r²SCAN+rVV10 is usually too narrow, so it needn't be nearer the real one than the gap without."], "structure": {"cell": {"a": 9.151, "c": 5.142}, "sites": [["Ba", "1a", 0, 0, 0], ["Ba", "2d", "1/3", "2/3", 0.5], ["I", "3f", 0.4072, 0, 0], ["I", "3g", 0.7431, 0, 0.5]], "relaxed_in": "r²SCAN+rVV10", "starting_structure": "a calculated one from the Materials Project"}, "values": {"infrared_active_lines": 9, "strongest_line_cm-1": 101, "its_intensity_km_per_mol": 78.4, "total_intensity_km_per_mol": 246, "highest_polar_longitudinal_frequency_cm-1": 130, "lines": [{"frequency_cm-1": 37, "symmetry": "A2″ (∥ c)", "relative_intensity": 25, "raman_active": false, "kinetic_energy": "Ba 79%, I 21%"}, {"frequency_cm-1": 39, "symmetry": "A1″", "relative_intensity": null, "raman_active": false, "kinetic_energy": "Ba 100%"}, {"frequency_cm-1": 48, "symmetry": "A2′", "relative_intensity": null, "raman_active": false, "kinetic_energy": "I 100%"}, {"frequency_cm-1": 48, "symmetry": "E′ (⊥ c)", "relative_intensity": 32, "raman_active": true, "kinetic_energy": "I 90%"}, {"frequency_cm-1": 61, "symmetry": "E″", "relative_intensity": null, "raman_active": true, "kinetic_energy": "I 100%"}, {"frequency_cm-1": 63, "symmetry": "A1′", "relative_intensity": null, "raman_active": true, "kinetic_energy": "I 100%"}, {"frequency_cm-1": 65, "symmetry": "E′ (⊥ c)", "relative_intensity": 0, "raman_active": true, "kinetic_energy": "Ba 56%, I 44%"}, {"frequency_cm-1": 71, "symmetry": "A2″ (∥ c)", "relative_intensity": 43, "raman_active": false, "kinetic_energy": "I 73%, Ba 27%", "motion": "stretches Ba–I"}, {"frequency_cm-1": 74, "symmetry": "E′ (⊥ c)", "relative_intensity": 65, "raman_active": true, "kinetic_energy": "I 76%, Ba 24%"}, {"frequency_cm-1": 76, "symmetry": "E″", "relative_intensity": null, "raman_active": true, "kinetic_energy": "I 100%"}, {"frequency_cm-1": 83, "symmetry": "E′ (⊥ c)", "relative_intensity": 1, "raman_active": true, "kinetic_energy": "Ba 96%", "motion": "stretches Ba–I"}, {"frequency_cm-1": 87, "symmetry": "A2′", "relative_intensity": null, "raman_active": false, "kinetic_energy": "I 100%"}, {"frequency_cm-1": 101, "symmetry": "E′ (⊥ c)", "relative_intensity": 100, "raman_active": true, "kinetic_energy": "I 61%, Ba 39%", "motion": "stretches Ba–I"}, {"frequency_cm-1": 107, "symmetry": "E′ (⊥ c)", "relative_intensity": 20, "raman_active": true, "kinetic_energy": "I 60%, Ba 40%", "motion": "stretches Ba–I"}, {"frequency_cm-1": 108, "symmetry": "A1′", "relative_intensity": null, "raman_active": true, "kinetic_energy": "I 100%"}, {"frequency_cm-1": 112, "symmetry": "A2″ (∥ c)", "relative_intensity": 28, "raman_active": false, "kinetic_energy": "Ba 59%, I 41%", "motion": "stretches Ba–I"}]}, "ground_state": {"method": "r²SCAN+rVV10", "program": "dft", "energy_above_hull_meV_per_atom": 0, "magnetic_order": "none"}, "notes_on_the_results": {"notes": ["The Born charges, as means over directions and each element's atoms, are 2.73 for Ba and −1.36 for I."]}, "run_times": {"this_property": ["r²SCAN+rVV10 finite-difference Γ-point phonons with their ground state (9 atoms, 45 k-points): 47 s on 16 vCPUs (AMD EPYC).", "r²SCAN DFPT permittivity and Born charges with their ground state (9 atoms, 45 k-points, further k-points of its own for the field's response): 16 s on 16 vCPUs (AMD EPYC).", "Together these used 17 vCPU-minutes."]}}